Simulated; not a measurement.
{"formula": "CuReCl6", "space_group": "C2/m", "property": "electric field gradients and quadrupole couplings", "method": {"name": "r²SCAN+rVV10", "program": "dft", "known_error": "In our tests on 74 crystals, none a known magnet or with a U, 83 quadrupole couplings lay typically 10% from the measured ones, but small ones can be far off, and in four salts with nearly degenerate d orbitals Fe's Mössbauer splittings were mostly 1.6 to 3 times too large."}, "notes": ["The gradients are for atoms at rest. Vzz is the tensor's principal value of largest size. A coupling is the size of eQVzz/h, for the isotope's tabulated quadrupole moment Q (Stone, IAEA, INDC(NDS)-0833, 2021). A site's number counts its element's sites in the structure's order. The gradients are calculated with harder PAW data than usual, which can change the gradients at elements other than Re by about a tenth.", "Spin–orbit coupling is left out, which can move the gradients at and beside Re. In our tests it moved some heavy elements' by next to nothing, and Bi's in Bi₂Se₃ by over half.", "The gradients are those of the magnetic state, whose order, uneven filling of the orbitals or slight distortion can give a site a gradient or an asymmetry that the structure's symmetry forbids. Where it makes a site's atoms differ, the largest is given. An NQR line leaves out the hyperfine field of that order, which would split it.", "The remaining notes are on the crystal's structure and ground state.", "r²SCAN binds monovalent Cu in halides too weakly against divalent Cu and the metal, by 0.3 to 0.5 eV for each Cu atom in our tests against measurement. So it makes the real CuCl, CuBr and CuI unstable, and halides with less Cu too stable.", "Without a U, r²SCAN+rVV10 can turn an insulating oxide or halide with moments into a metal.", "The magnetic orders were compared without spin–orbit coupling, which is strong on Re, and can change which is lowest.", "r²SCAN+rVV10 can give a metal moments that are too large, or that the real one lacks, and can choose the wrong order."], "caution": "Some of these results are doubtful; see the notes after them.", "values": {"sites": {"Cu": {"Vzz_1e21_V_per_m2": -13.4, "asymmetry": 0.13, "isotope": "63Cu", "quadrupole_coupling_size_MHz": 71.4, "highest_NQR_line_MHz": 35.8}, "Re": {"Vzz_1e21_V_per_m2": -10.2, "asymmetry": 0.92, "Vzz_axis": "towards a neighbouring Cl", "isotope": "187Re", "quadrupole_coupling_size_MHz": 481, "highest_NQR_line_MHz": 129}, "Cl1": {"Vzz_1e21_V_per_m2": 13.5, "asymmetry": 0.39, "isotope": "35Cl", "quadrupole_coupling_size_MHz": 26.7, "highest_NQR_line_MHz": 13.7}, "Cl2": {"Vzz_1e21_V_per_m2": -15.2, "asymmetry": 0.43, "isotope": "35Cl", "quadrupole_coupling_size_MHz": 29.9, "highest_NQR_line_MHz": 15.4}}}, "structure": {"cell": {"a": 6.152, "b": 10.418, "c": 6.002, "beta": 83.42}, "sites": [["Cu", "2a", 0, 0, 0], ["Re", "2c", 0, 0, 0.5], ["Cl", "4i", 0.3271, 0, 0.2604], ["Cl", "8j", 0.1375, 0.1539, 0.7371]], "relaxed_in": "r²SCAN+rVV10", "starting_structure": "a calculated one from the Alexandria database"}, "ground_state": {"method": "r²SCAN+rVV10", "program": "dft", "energy_above_hull_meV_per_atom": 32, "magnetic_order": "ferrimagnetic", "kind_of_order_is_decided_in_this_method": false}, "notes_on_the_results": {"notes": ["By Löwdin's projections, Re's d orbitals hold 5.31 electrons, and dxy + dx²−y² − (dxz + dyz)/2 − dz² is −0.04, with z along the axis of Vzz. These counts move charge from anions to cations, so they compare only between sites with like neighbours, and to about 0.03 electron. A positive imbalance makes Vzz more positive, but uneven p orbitals, which aren't counted, often outweigh it.", "At Cu, Cl1 and Cl2, a coarser mesh of k-points may change the gradient by up to a quarter, or by 0.04 × 10²¹ V/m² where it is small.", "Where the asymmetry is near 1, Vzz's sign and axis say little.", "The remaining notes are on the crystal's structure and ground state.", "The magnetic order is undecided, since an order that lay near or below parallel spins in rougher runs has no final run on this structure.", "The gap depends on the magnetic order: on the k-points of the final runs in r²SCAN+rVV10, an order with opposed spins at +11.1 meV per Re has a gap of about 0.3 eV, where the given order has none."]}, "run_times": {"this_property": ["r²SCAN+rVV10 single point with electric field gradients, 2 runs (16 atoms, spin-polarised, 800 eV cutoff): 7.4 min (240 k-points) and 25 min (486 k-points) on 16 vCPUs (Intel Xeon).", "r²SCAN+rVV10 single point (16 atoms, 240 k-points, spin-polarised): 2.1 min on 16 vCPUs (Intel Xeon).", "Together these used 9.3 vCPU-hours."]}}